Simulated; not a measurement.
{"formula": "Zr5CoRu4", "space_group": "P4/mmm", "property": "orbital make-up of the electronic states", "method": {"name": "r²SCAN, with Löwdin's projections of the states", "program": "our DFT code", "known_error": "In our tests on 61 crystals, our DFT code and VASP agreed within 0.05 eV on a centre and 1 point on a share nine times in ten, but another choice of orbitals often changes a share by 10 to 60% of itself, and typically moves a centre by 0.1 eV, or by 0.3 for an early metal's d and 0.7 for a metal's p."}, "notes": ["Our DFT code projects the states on free atoms' orbitals, made orthogonal by Löwdin's method, and our own script averages over energy, so counts and shares are approximate.", "A shell's centre is the mean energy of the middle 80% of its filled states, over all its element's atoms, and its marks are the means around their 10% and 90% points. Its count includes its share of the bonds, so a formally empty shell has one too.", "Energies are from the Fermi level, and states are counted down to −12 eV, or −17 for Zr 4d. A shell may have gaps between its marks, so its centre is a mean and needn't be a level. Weight in a distant band can pull a mark far out, and the centre too.", "Densities of states are of both spins, and are converged to about 5%, except beside narrow peaks and in dips. Those at the Fermi level are averaged over about 0.1 eV, so beside a steep edge they take in its tail.", "The rest of the states lies in shells that aren't named, such as most elements' outer s, or in no orbital, as between the atoms. Most metals' empty p shells aren't projected on, so their neighbours' counts and shares take in part of that weight.", "The remaining notes are on the crystal's structure and ground state.", "r²SCAN puts the magnetic metals Cr, Fe and Co too low in energy beside many of their compounds, so one that has been made can seem unstable, most of all where that element is among its competing phases.", "r²SCAN can give a metal moments that are too large, or that the real one lacks, and can choose the wrong order."], "caution": "The crystal's structure or ground state is in some doubt; see the notes after the results.", "structure": {"cell": {"a": 3.245, "c": 16.326}, "sites": [["Zr", "1a", 0, 0, 0], ["Zr", "2g", 0, 0, 0.2009], ["Zr", "2g", 0, 0, 0.4018], ["Co", "1d", 0.5, 0.5, 0.5], ["Ru", "2h", 0.5, 0.5, 0.1003], ["Ru", "2h", 0.5, 0.5, 0.3005]], "relaxed_in": "r²SCAN", "starting_structure": "a calculated one from the Alexandria database"}, "values": {"filled_shells": {"Zr 4d": {"electrons_per_atom": 2.9, "centre_eV": -2.73, "lower_mark_eV": -4.3, "upper_mark_eV": -0.8}, "Co 3d": {"electrons_per_atom": 7.7, "centre_eV": -2.36, "lower_mark_eV": -3.8, "upper_mark_eV": -1.2}, "Ru 4d": {"electrons_per_atom": 7.4, "centre_eV": -2.7, "lower_mark_eV": -4.1, "upper_mark_eV": -1.4}}, "states_at_the_fermi_level_per_eV_per_atom": 0.35, "mean_states_per_eV_per_atom_in_ranges_from_the_fermi_level": {"−1.5 to 0 eV": 0.63, "−0.3 to 0 eV": 0.43, "0 to 0.3 eV": 0.31, "0 to 1.5 eV": 0.86}, "shares_at_the_fermi_level_percent": {"Zr 4d": 52, "Ru 4d": 21, "Co 3d": 7, "the rest": 20}, "states_at_the_fermi_level_per_eV_per_atom_of_its_element": {"Zr 4d": 0.36, "Co 3d": 0.25, "Ru 4d": 0.18}}, "ground_state": {"method": "r²SCAN", "program": "our DFT code", "energy_above_hull_meV_per_atom": 6, "magnetic_order": "ferromagnetic", "kind_of_order_is_decided_in_this_method": false}, "notes_on_the_results": {"notes": ["Within 1.5 eV of the Fermi level the density of states, per eV and atom and averaged over about 0.1 eV, is highest (1.59) at the upper end of that range. Within 1.5 eV of the Fermi level it is lowest (0.30) at +0.10 eV.", "The remaining notes are on the crystal's structure and ground state.", "The magnetic order is undecided, since the lowest states are too close to rank with confidence."]}, "run_times": {"this_property": ["Our DFT code, r²SCAN single point with density of states (10 atoms, 363 k-points, 1,600-point k-mesh for the density of states, spin-polarised): 45 s on 16 vCPUs (AMD EPYC)."]}}